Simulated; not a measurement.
{"formula": "Li2TlBiBr6", "space_group": "R-3", "property": "band gap", "method": {"name": "HSE06, without phonons or spin–orbit coupling, but for the values that name the coupling", "program": "dft", "known_error": "In our tests on ten halides of Tl or Pb, HSE06 without spin–orbit coupling missed the measured gap by 0.3 eV on average, either way."}, "notes": ["The change that spin–orbit coupling makes to the gap is from HSE06 made self-consistent with it.", "In our tests on five halides of Tl or Pb, HSE06's gap with the coupling was 0.4 to 1.0 eV narrower than the measured one."], "structure": {"cell": {"a": 6.935, "c": 23.436}, "sites": [["Li", "6c", 0, 0, 0.1689], ["Tl", "3a", 0, 0, 0], ["Bi", "3b", 0, 0, 0.5], ["Br", "18f", 0.0054, 0.3473, 0.4329]], "relaxed_in": "r²SCAN+rVV10", "starting_structure": "a calculated one from the Alexandria database"}, "values": {"band_gap_eV": 3.5, "gap_type": "direct", "valence_top_at": "Γ", "conduction_bottom_at": "Γ", "least_direct_gap_eV": 3.5, "band_gap_with_spin_orbit_eV": 2.44, "least_direct_gap_with_spin_orbit_eV": 2.44}, "ground_state": {"method": "r²SCAN+rVV10", "program": "dft", "energy_above_hull_meV_per_atom": 33, "band_gap_eV": 3.13, "band_gap_with_spin_orbit_eV": 2.1, "magnetic_order": "none"}, "run_times": {"this_property": ["HSE06 single point with band energies (10 atoms, 25 k-points, bands at 2 k-points): 12 s on 16 vCPUs (Intel Xeon).", "HSE06 single point (10 atoms, 16 k-points): 15 s on 16 vCPUs (Intel Xeon).", "HSE06+SOC single point (10 atoms, 16 k-points): 42 s on 16 vCPUs (Intel Xeon).", "Together these used 18 vCPU-minutes."]}}